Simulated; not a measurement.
{"formula": "BaSn2O3", "space_group": "C2", "property": "lattice thermal conductivity", "of": {"temperature_K": 300}, "method": {"name": "the phonons' Boltzmann equation with three-phonon, four-phonon and isotope scattering, and wave-like tunnelling between branches, on forces from r²SCAN", "program": "The DFT code, phono3py 4.13 and FourPhonon 1.3, with our own scripts for the force constants", "known_error": "In our test of r²SCAN near 300 K on 44 crystals that are bonded in three dimensions, it lay typically 13% above single crystals' measured values and 50% above polycrystals', and one in ten was off by a factor of 2."}, "notes": ["The crystal is taken as perfectly ordered, and any mixing of its elements on one kind of site, as in a solid solution, would usually lower the conductivity, and greatly if their masses differ widely.", "The conductivity is a mean over directions, for the perfect lattice as it is at 0 K, whether or not that survives to this temperature.", "The force constants were fitted to the forces in 142 randomly displaced supercells, with Born charges found by perturbation theory with r²SCAN.", "The strongest bonds set the cubic forces' share, which says little of a loosely held atom.", "The carriers' medians are weighted by the heat that each mode carries, and that of the free path needn't be the product of the other two. These medians follow whichever modes still carry the heat, so more scattering can raise them.", "Branches are counted from the lowest at each wavevector.", "The phonons' mesh has 770 wavevectors, and a listed mode's share of the heat is that of all its equivalent wavevectors together. The modes nearest Γ also stand for the longer waves that the mesh misses, so their shares, and those of the lowest frequencies, depend on the mesh.", "Tunnelling between branches is in the conductivity, and is left out of the shares of the heat and of the medians.", "An element's sites are numbered in the order in which the structure lists them.", "Wavevectors q are in the reciprocal axes of the conventional cell.", "The values leave out spin–orbit coupling.", "The remaining notes are on the crystal's structure and ground state.", "The gap in r²SCAN is typically 20 to 30% too narrow, by our tests."], "caution": "The crystal's structure or ground state is in some doubt; see the notes after the results.", "values": {"conductivity_W_per_m_K": 1.2, "conductivity_by_axis_W_per_m_K": {"a": 1.4, "b": 1.1, "c": 1.1}, "isotopically_pure_conductivity_W_per_m_K": 1.2, "conductivity_in_100_nm_grains_W_per_m_K": 0.96, "conductivity_by_axis_within_one_100_nm_grain_W_per_m_K": {"a": 1.2, "b": 0.87, "c": 0.85}, "frequency_below_which_heat_is_carried_in_100_nm_grains_cm-1": {"50%": 35, "90%": 333}, "percent_of_heat_by_the_lowest_three_branches_in_100_nm_grains": 65, "lattice_thermal_diffusivity_mm2_per_s": 0.74, "isochoric_heat_capacity_MJ_per_m3_K": 1.67, "heat_carriers": {"median_free_path_nm": 20, "median_speed_km_per_s": 1.6, "median_lifetime_ps": 11, "percent_of_heat_capacity_that_carries_half_the_heat": 0.81}, "frequency_below_which_heat_is_carried_cm-1": {"50%": 29, "90%": 143}, "percent_of_heat_by_frequency_cm-1": {"0 to 50": 73, "50 to 100": 13, "100 to 150": 4, "150 to 200": 0, "200 to 250": 0, "250 to 300": 1, "300 to 350": 1, "350 to 400": 0, "400 to 450": 3, "over 450": 4}, "percent_of_heat_by_branch": {"1": 23, "2": 24, "3": 27, "4": 3, "5": 2, "6": 2, "7 to 36": 19}, "modes_that_carry_the_most_heat": [{"branch": 3, "at": "q = (0, 0, 1/7)", "equivalent_wavevectors": 2, "frequency_cm-1": 22, "speed_km_per_s": 3.6, "lifetime_ps": 47, "percent_of_heat": 4.5}, {"branch": 3, "at": "q = (1/5, 0, 0)", "equivalent_wavevectors": 2, "frequency_cm-1": 21, "speed_km_per_s": 3.3, "lifetime_ps": 33, "percent_of_heat": 2.9}, {"branch": 3, "at": "q = (0, 1/11, 1/7)", "equivalent_wavevectors": 4, "frequency_cm-1": 25, "speed_km_per_s": 3.1, "lifetime_ps": 24, "percent_of_heat": 2.7}, {"branch": 3, "at": "q = (0, 1/11, 0)", "equivalent_wavevectors": 2, "frequency_cm-1": 17, "speed_km_per_s": 3.2, "lifetime_ps": 41, "percent_of_heat": 2.5}, {"branch": 3, "at": "q = (1/5, 1/11, 0)", "equivalent_wavevectors": 4, "frequency_cm-1": 26, "speed_km_per_s": 3.0, "lifetime_ps": 17, "percent_of_heat": 1.9}, {"branch": 2, "at": "q = (0, 1/11, 1/7)", "equivalent_wavevectors": 4, "frequency_cm-1": 16, "speed_km_per_s": 2.1, "lifetime_ps": 35, "percent_of_heat": 1.8}, {"branch": 3, "at": "q = (1/5, 1/11, −1/7)", "equivalent_wavevectors": 4, "frequency_cm-1": 32, "speed_km_per_s": 2.8, "lifetime_ps": 16, "percent_of_heat": 1.5}, {"branch": 2, "at": "q = (1/5, 1/11, 0)", "equivalent_wavevectors": 4, "frequency_cm-1": 15, "speed_km_per_s": 1.8, "lifetime_ps": 36, "percent_of_heat": 1.5}], "heat_capacity_weighted_anharmonic_linewidth_percent_of_frequency": 3.4, "cubic_forces_at_classical_thermal_displacements_percent_of_harmonic": 19, "four_phonon_percent_of_heat_carrying_phonons_scattering": 14, "tunnelling_percent_of_conductivity": 13}, "structure": {"cell": {"a": 10.731, "b": 5.851, "c": 8.148, "beta": 92.01}, "sites": [["Ba", "2a", 0, 0, 0], ["Ba", "2b", 0, -0.0066, 0.5], ["Sn", "4c", 0.1772, 0.5013, 0.7225], ["Sn", "4c", 0.1781, 0.4699, 0.1982], ["O", "4c", 0.1396, 0.8496, 0.7587], ["O", "4c", 0.1401, 0.1289, 0.2627], ["O", "4c", 0.163, 0.3767, 0.9549]], "relaxed_in": "r²SCAN", "starting_structure": "a calculated one from the Open Quantum Materials Database"}, "ground_state": {"method": "r²SCAN", "program": "dft", "energy_above_hull_meV_per_atom": 92, "magnetic_order": "none"}, "notes_on_the_results": {"notes": ["The conductivity would be 16% higher without four-phonon scattering, and 1% lower in the relaxation-time approximation.", "Our own correction for the longest sound waves, which phono3py's mesh samples poorly, gives 12% of the conductivity.", "The grains' walls are taken to scatter every phonon. The conductivity in grains includes 0.16 W/(m K) of tunnelling, which was calculated again with the walls' scattering added to the modes' widths. The values by axis within one grain include tunnelling.", "Tunnelling isn't calculated again for the mean values without four-phonon scattering and with one isotope of each element, but is held at 0.16 W/(m K).", "By the fitted force constants, the lowest optical mode at Γ is 44 cm⁻¹, with 34% of its kinetic energy on Ba (30% on Ba1), 34% on O (25% on O3) and 32% on Sn (23% on Sn2); and the lowest mode of the waves that double the cell, at q = (0, 0, 1/2), is 20 cm⁻¹, moving the atoms mostly along b, with 55% of its kinetic energy on Sn (28% on Sn2 and 27% on Sn1), 33% on Ba (26% on Ba1) and 12% on O. Under 40 cm⁻¹ the fit can be off by tens of cm⁻¹, and can hide a weak instability. A mode can be low because its atoms are heavy, so these shares needn't show which atom is held most loosely.", "A separate calculation of its harmonic spectrum, by frozen waves, found no imaginary mode at its own wavevectors.", "The remaining notes are on the crystal's structure and ground state.", "Another structure of this formula, one from OQMD in space group C2/c, lies 8 meV per atom below the crystal."]}, "run_times": {"this_property": ["Drawing of randomly displaced supercells: 2 s on 4 vCPUs (AMD EPYC).", "r²SCAN single point, 60 runs: from 7 s to 29 s (both of those: 48 atoms, 6 k-points) on 16 vCPUs, summing to 11 min.", "r²SCAN single point, 86 runs: from 9 s (36 atoms, 4 k-points) to 46 s (36 atoms, 2×2×2 k-mesh) on 4 vCPUs, summing to 27 min.", "r²SCAN DFPT permittivity and Born charges with their ground state (12 atoms, 64 k-points, further k-points of its own for the field's response): 25 s on 16 vCPUs (AMD EPYC).", "phono3py and FourPhonon, phonon Boltzmann transport with three-phonon scattering and randomly sampled four-phonon processes, after a fit of force constants to given forces (12 atoms, 770 three-phonon q-points): 10 min on 16 vCPUs (AMD EPYC).", "Together these used 7.5 vCPU-hours."]}}